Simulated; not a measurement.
{"formula": "Y5GeSi2", "space_group": "I4/mcm", "property": "relaxed structure and formation energy", "method": {"name": "r²SCAN", "program": "dft", "known_error": "On alloys and other crystals with few anions or none in our tests, it missed measured formation enthalpies by 0.05 eV per atom and volumes by 1.5% on average. Its competing phases and elements may have used any of our builds. Put on one zero, their energies agreed within 0.13 meV per atom in nine of ten, but about one magnetic run in fifty ended in another state."}, "notes": ["A learned potential took the relaxation's first steps, and DFT finished it. No distortion of lower symmetry was looked for, except any that an order of spins or orbitals brings, so the crystal may be unstable against one.", "The hull is built from a list of measured and predicted phases of these elements, in the same method. Most of those were relaxed by a learned potential and then loosely by DFT, which in a few left the potential's cell as it was.", "In our tests the cohesive energies of 22 transition metals missed by 0.4 eV per atom on average, and a compound carries its elements' errors in proportion.", "The states at the Fermi level are averaged over about 0.1 eV.", "A label such as Y1 counts that element's sites, in the structure's order.", "The formation energy is relative to hcp Y (ferromagnetic in r²SCAN, unlike the real metal; the moments lower that metal by about 40 meV per Y atom), diamond Ge and diamond Si.", "Our list of phases has no other structure of this formula, so none was compared."], "caution": "Some of these results are doubtful; see the notes after them.", "structure": {"cell": {"a": 7.596, "c": 13.589}, "sites": [["Y", "4c", 0, 0, 0], ["Y", "16l", 0.1686, 0.6686, 0.1437], ["Ge", "4a", 0, 0, 0.25], ["Si", "8h", 0.3715, 0.8715, 0]], "relaxed_in": "r²SCAN", "before_relaxation": {"source": "a calculated one from the Alexandria database", "space_group": "I4/mcm", "cell": {"a": 7.579, "c": 13.662}, "sites": [["Y", "4c", 0, 0, 0], ["Y", "16l", 0.1696, 0.6696, 0.1437], ["Ge", "4a", 0, 0, 0.25], ["Si", "8h", 0.3736, 0.8736, 0]]}}, "values": {"formation_energy_eV_per_atom": -0.772, "energy_above_hull_meV_per_atom": 59, "cohesive_energy_eV_per_atom": 5.0, "band_gap_eV": 0.0, "states_at_fermi_level_per_eV_per_atom": 0.95, "unenhanced_sommerfeld_coefficient_mJ_per_K2_per_mol_of_atoms": 2.25, "density_g_per_cm3": 4.86, "volume_Å3_per_atom": 24.5, "magnetic_order": "ferromagnetic", "kind_of_order_is_decided_in_this_method": true, "net_moment_μB_per_formula_unit": 0.77, "dimensions_of_bonding": 3, "is_polar": false, "nearest_neighbours_Å": {"Si–Si": 2.76, "Y–Si": 2.93, "Y–Ge": 3.17}, "neighbours": {"Y1": "4 Si at 2.99 Å, 2 Ge at 3.40 Å and 8 Y at 3.43 Å", "Y2": "3 Si (1 at 2.93 and 2 at 3.00 Å), 2 Ge at 3.17 Å and 4 Y (1 at 3.38, 2 at 3.43 and 1 at 3.62 Å)", "Ge": "10 Y (8 at 3.17 and 2 at 3.40 Å)", "Si": "1 Si at 2.76 Å and 8 Y (2 at 2.93, 2 at 2.99 and 4 at 3.00 Å)"}, "lowest_mixture_of_other_formulas": [{"formula": "Y10Ge3Si3", "space_group": "P-62m", "share_of_atoms": 0.667, "formation_energy_eV_per_atom": -0.856, "structure_is_from": "the Materials Project"}, {"formula": "Y5Si3", "space_group": "P6_3/mcm", "share_of_atoms": 0.333, "formation_energy_eV_per_atom": -0.784, "structure_is_from": "the Materials Project"}], "energy_above_that_mixture_meV_per_atom": 59}, "notes_on_the_results": {"notes": ["The relaxed crystal is itself among the listed phases, one built by analogy with a form of Pr₅GeSi₂.", "DFT often gives a metal weak moments that the real one lacks, so this one's may not be real."]}, "run_times": {"relaxation_and_ground_state": ["The learned potential PET-MAD, first guess at the structure, which DFT may not use (16 atoms): 11 s on 4 vCPUs (AMD EPYC).", "r²SCAN single point, 3 runs (16 atoms): from 18 s (147 k-points, light settings) to 24 s (245 k-points) on 4 vCPUs (AMD EPYC), summing to 65 s.", "r²SCAN single point, 8 runs (spin-polarised): from 13 s to 37 s (both of those: 16 atoms, 147 k-points, light settings) on 16 vCPUs (AMD EPYC), summing to 3.6 min.", "r²SCAN relaxation, 2 runs (16 atoms, 5 steps): 18 s (245 k-points) and 29 s (5×5×5 k-mesh, spin-polarised) on 16 vCPUs (AMD EPYC).", "r²SCAN single point with band energies (16 atoms, 245 k-points, bands at 70 k-points, spin-polarised): 66 s on 16 vCPUs (AMD EPYC).", "Together these used 92 vCPU-minutes."]}}